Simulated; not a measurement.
{"subject": "A step of wet etching: the Zr–O bond of Zr(OH)₃–OZr(OH)₃, attacked in water by water, helped by NH₃, with 3 further water molecules", "context": "The cluster is a free molecule that stands for one site of ZrO₂, with no lattice to hold it. A metal starts with at most four neighbours here, fewer than it has in many solids, and so may react far more easily than its film. Its levels include its uptake of water, which is taken to be fast, so they aren't like for like with a nonmetal's. It can take up only the case's own few waters, which it shares with any second metal, so it may still have too few. The etchant is met in ammonia and the SC-1 clean. Clusters and etchants are crossed systematically, so this needn't be a workable etch, and one step's rate isn't a film's etch rate.", "cluster_smiles": "[OH][Zr]([OH])([OH])[O:2][Zr:1]([OH])([OH])[OH]", "etchant_smiles": "[OH2:3].N", "numbered_atoms": "1 is the centre, 2 leaves it, and 3 or an atom like it attacks. Protons on N, O, S and halogens are free to move, so the names are of the starting forms.", "total_charge": 0, "method": {"search": "A learned potential (OrbMol-v2), with a correction for the solvent that we fitted to DFT, searched at random for the complexes, intermediates and saddles, with protons passing directly or by way of the other molecules. It kept only paths on which the named etchant breaks the named bond, though a water may bind the centre too, and which leave the cluster's other bonds whole. So an attack by another of the molecules, on another bond or on a capping group may be faster. It also left out structures with a further bridge to a metal, which can be much lower. Most of that search ran on a quicker network that we taught to copy the potential, which then refined the lowest. A second search tried more of the waters on each metal, and other ways of sharing them and their protons, at the minima and saddles of the likelier paths, and a third did so again at those that then seemed to decide the barrier. DFT converged those that seemed clearly lower, and ωB97M-V chose among them. B3LYP-D4 binds each of a metal's ligands about 10 kJ/mol more weakly than ωB97M-V. That, and its liking for H₃O⁺, were then allowed for in choosing those forms, the paths and the side wells. All structures are closed shells, so no path by way of radicals, or of the solid's own electrons and holes, was searched.", "structures_and_vibrations": "B3LYP-D4 in PySCF, in a C-PCM continuum of water with SMD's radii (but at least 2 Å for metals), then converged the lowest candidates, followed each saddle downhill to both its ends by relaxations in short steps, and gave the vibrations, by differences of its forces. Its basis is def2-SVP on H to F, and def2-TZVP on heavier atoms without the main groups' f functions, with diffuse functions on N, chalcogens and halogens. Every structure, vibration and energy here is from DFT or beyond. ", "energies": "Final energies are single points by PySCF, in the def2-TZVPD basis with density fitting, in SMD's continuum of water at 25 °C, with SMD18's radii for Br and I and at least 2 Å for each metal. Elements past Kr have def2's scalar-relativistic core potentials, and there is no other relativity, no spin–orbit coupling and no counterpoise correction. The second continuum is C-PCM, with 1.2 times the van der Waals radii (1.32 Å for H, and at least 2.4 Å for metals) and no surface tensions. The values in a vacuum are on the same structures. There most ions with two or more negative charges don't bind their last electrons, which only the basis holds in. CCSD(T) is a composite estimate of its basis limit in a vacuum, with ωB97M-V's solvation energy added: Hartree–Fock in quadruple zeta, MP2's correlation extrapolated from triple and quadruple zeta (both by PySCF), and Psi4's DLPNO-CCSD(T) less its local MP2 in triple zeta, with its normal cut-offs, but for a tight one on pairs and looser ones on triples. The bases are jun-cc-pV(n+d)Z for H, B to F and Al to Cl, cc-pwCVnZ for the d block, and aug-cc-pwCVnZ less its highest diffuse shell for the heavier p block, with core potentials from Cu on. The d block's outer cores and the heavier p block's d shells are correlated, and other cores are frozen. On 14 small reactions of ours, the local approximation was 0.014 eV (0.6% of their mean size) from canonical CCSD(T) on average, and at most 0.04 eV (3%), and bound every complex a little too weakly.", "charges_and_bond_orders": "Charges, Wiberg's bond orders (both in intrinsic atomic orbitals) and frontier levels are ωB97M-V's in SMD. Atoms are numbered by their lines in that point's own structure, and angles are in degrees.", "free_energies": "A free energy adds to each method's energy the zero-point and thermal terms of a rigid rotor and harmonic oscillator, with Grimme's free-rotor entropy for soft modes, at 1 mol/L. Each state is the lowest arrangement that was found for it, with no symmetry number or entropy of conformers, so values are for one bond. Changes of conformer and of hydrogen bonds, the moves of protons away from an intermediate's centre or within the reactants' and products' complexes, and a metal's uptake of water are all taken to be fast.", "barriers_and_rates": "The barrier is the largest rise in free energy along the path, from the separate reactants, their complex, or any intermediate that is reached before that rise's top. B3LYP-D4, with estimated thermal terms, judges which minima off the path are so reached. But where such a minimum seemed deep enough to raise the barrier, and its way in lay within about 30 kJ/mol of that top, ωB97M-V at 25 °C settles it for all methods. Every method's barrier is along the path that is lowest by ωB97M-V, which needn't be its own lowest. Rates are Eyring's, with no tunnelling or recrossing. The continuum is that of pure water at 25 °C at every temperature, which is a rough stand-in for a hot or concentrated bath, and its own entropy is counted in the energy. Bringing molecules together costs a gas's entropy here, so a barrier from the separate reactants probably grows too fast with temperature, by roughly 15 kJ/mol in 100 K, and these rates give no reliable activation energy."}, "known_errors": "These calculations missed their check against measurements, in every method. On 31 measured rates of molecules in water, ωB97M-V's barriers are 13 kJ/mol (17%) off on average, which is over a hundredfold in rate. It orders 49 of 53 clearly different pairs of molecules' rates rightly, but its differences are about as far off as the measured ones are large. Against 19 etch rates of Si, Ge and their compounds, each taken as one site's barrier, it's 27 kJ/mol (30%) off, and orders only 16 of 21 clear pairs rightly, so it doesn't predict selectivities. Its 22 activation energies are 30 kJ/mol (51%) too low on average. No molecule tested an oxidation, fluoride's attack on Si, or any bond of Si or Ge but Si–O, and nothing tested HfO₂, ZrO₂, a low-k film or any III–V compound but AlN. For metals, ωB97M-V's barriers are 15 kJ/mol (29%) too low on average for eight exchanges on dissolved Al and Ga. Against nine etch rates of metals' oxides they are 44 (54%) too low, and order only 8 of 14 clear pairs rightly. Water's own path also runs in such a bath, so a barrier above water's doesn't mean that this etchant slows the step. In our own tests, three new searches in place of the one, with an earlier and less thorough way of following them up, moved 102 barriers by 4 kJ/mol (6%) on average, 13 of them by over 10, and by at most 26. Converging and vibrating the structures again in a triple-zeta basis on every atom moved 21 smaller cases' barriers by 1.2 kJ/mol (1.4%) on average, and by at most 4. The forces leave out the grid's response. Adding it, on a finer grid, moved 34 structures' free energies by 0.3 kJ/mol on average (0.4% of a typical barrier), and by at most 3.", "separate_reactants": {"about": "The zero of every level is the cluster alone at 1 mol/L, and the etchant together with its waters at 1 mol/L, each in the continuum. Its metal has taken up no more water there, so the other levels include any that it then binds.", "cluster": {"centre": "Zr6", "centre's_charge": 1.84, "centre's_neighbours": [{"atoms": "Zr6–O5", "group": "O(Zr), which leaves", "length_ang": 1.965, "bond_order": 0.93, "charge": -0.84, "hydrogen_bonds_accepted": 0}, {"atoms": "Zr6–O7", "group": "OH", "length_ang": 2.01, "bond_order": 0.8, "charge": -0.86, "hydrogen_bonds_accepted": 1, "angle_from_the_leaving_atom": 103}, {"atoms": "Zr6–O8", "group": "OH", "length_ang": 1.994, "bond_order": 0.86, "charge": -0.87, "hydrogen_bonds_accepted": 0, "angle_from_the_leaving_atom": 111}, {"atoms": "Zr6–O9", "group": "OH", "length_ang": 1.986, "bond_order": 0.89, "charge": -0.86, "hydrogen_bonds_accepted": 0, "angle_from_the_leaving_atom": 114}], "highest_filled_eV": -10.892, "lowest_empty_eV": 0.507}, "etchant_with_its_waters": {"molecules": "NH₃ + 4 H₂O", "highest_filled_eV": -10.638, "imaginary_modes_counted_as_real_per_cm": ["34i"]}}, "mechanism": "hydrolysis, in which the metal's uptake of water isn't counted as a step of its own", "lowest_path_found": [{"point": "the reactants' complex", "molecules": "Zr₂H₁₃O₁₁⁻ + NH₄⁺", "free_energy_at_25_C_kJ_per_mol": {"ωB97M-V": -95.0, "PBE0-D3(BJ)": -67.7, "r²SCAN-D4": -91.7, "LC-ωPBE-D3(BJ)": -94.3, "ωB97M-V in C-PCM": -142.8}, "energy_without_thermal_terms_by_ωB97M-V_kJ_per_mol": -175.2, "centre": "Zr6", "centre's_charge": 1.72, "centre's_neighbours": [{"atoms": "Zr6–O5", "group": "OH(Zr), which leaves", "length_ang": 2.208, "bond_order": 0.42, "charge": -0.83, "hydrogen_bonds_accepted": 0}, {"atoms": "Zr6–O7", "group": "OH", "length_ang": 2.035, "bond_order": 0.79, "charge": -0.89, "hydrogen_bonds_accepted": 0, "angle_from_the_leaving_atom": 92}, {"atoms": "Zr6–O8", "group": "OH", "length_ang": 2.059, "bond_order": 0.7, "charge": -0.87, "hydrogen_bonds_accepted": 1, "angle_from_the_leaving_atom": 83}, {"atoms": "Zr6–O9", "group": "OH", "length_ang": 2.047, "bond_order": 0.78, "charge": -0.9, "hydrogen_bonds_accepted": 0, "angle_from_the_leaving_atom": 175}, {"atoms": "Zr6–O10", "group": "OH", "length_ang": 2.102, "bond_order": 0.6, "charge": -0.87, "hydrogen_bonds_accepted": 1, "angle_from_the_leaving_atom": 87}, {"atoms": "Zr6–O13", "group": "OH₂", "length_ang": 2.319, "bond_order": 0.31, "charge": -0.75, "hydrogen_bonds_accepted": 0, "angle_from_the_leaving_atom": 82}]}, {"point": "saddle 1", "what": "Between the two ends of its descents, Zr6–O5 breaks.", "unstable_mode_per_cm": "102i", "that_mode_mostly_changes": ["O5–Zr6"], "free_energy_at_25_C_kJ_per_mol": {"ωB97M-V": -49.3, "PBE0-D3(BJ)": -29.1, "r²SCAN-D4": -52.7, "LC-ωPBE-D3(BJ)": -50.2, "ωB97M-V in C-PCM": -90.8}, "energy_without_thermal_terms_by_ωB97M-V_kJ_per_mol": -126.2, "note": "By ωB97M-V, with the thermal terms, it lies under a neighbouring minimum, and so is no barrier from that side.", "centre": "Zr6", "centre's_charge": 1.75, "centre's_neighbours": [{"atoms": "Zr6–O5", "group": "OH(Zr), which leaves", "length_ang": 3.178, "bond_order": 0.06, "charge": -0.86, "hydrogen_bonds_accepted": 1}, {"atoms": "Zr6–O7", "group": "OH", "length_ang": 2.116, "bond_order": 0.58, "charge": -0.88, "hydrogen_bonds_accepted": 1, "angle_from_the_leaving_atom": 70}, {"atoms": "Zr6–O8", "group": "OH", "length_ang": 1.997, "bond_order": 0.88, "charge": -0.86, "hydrogen_bonds_accepted": 0, "angle_from_the_leaving_atom": 171}, {"atoms": "Zr6–O9", "group": "OH", "length_ang": 2.091, "bond_order": 0.64, "charge": -0.89, "hydrogen_bonds_accepted": 1, "angle_from_the_leaving_atom": 83}, {"atoms": "Zr6–O10", "group": "OH", "length_ang": 2.11, "bond_order": 0.59, "charge": -0.87, "hydrogen_bonds_accepted": 1, "angle_from_the_leaving_atom": 83}, {"atoms": "Zr6–O13", "group": "OH", "length_ang": 2.009, "bond_order": 0.84, "charge": -0.87, "hydrogen_bonds_accepted": 0, "angle_from_the_leaving_atom": 71}]}, {"point": "the products' complex", "molecules": "ZrH₈O₆ + ZrH₅O₅⁻ + NH₄⁺", "free_energy_at_25_C_kJ_per_mol": {"ωB97M-V": -48.3, "PBE0-D3(BJ)": -30.7, "r²SCAN-D4": -51.6, "LC-ωPBE-D3(BJ)": -48.3, "ωB97M-V in C-PCM": -86.9}, "energy_without_thermal_terms_by_ωB97M-V_kJ_per_mol": -127.9, "centre": "Zr6", "centre's_charge": 1.76, "centre's_neighbours": [{"atoms": "Zr6–O5", "group": "OH(Zr), which leaves", "length_ang": 6.479, "bond_order": 0, "charge": -0.89, "hydrogen_bonds_accepted": 0}, {"atoms": "Zr6–O7", "group": "OH", "length_ang": 2.117, "bond_order": 0.57, "charge": -0.88, "hydrogen_bonds_accepted": 1}, {"atoms": "Zr6–O8", "group": "OH", "length_ang": 2.06, "bond_order": 0.69, "charge": -0.88, "hydrogen_bonds_accepted": 1}, {"atoms": "Zr6–O9", "group": "OH", "length_ang": 2.026, "bond_order": 0.8, "charge": -0.9, "hydrogen_bonds_accepted": 0}, {"atoms": "Zr6–O10", "group": "OH", "length_ang": 1.992, "bond_order": 0.89, "charge": -0.85, "hydrogen_bonds_accepted": 0}, {"atoms": "Zr6–O13", "group": "OH", "length_ang": 2.084, "bond_order": 0.62, "charge": -0.84, "hydrogen_bonds_accepted": 2}]}], "barrier": {"at_25_C_kJ_per_mol": {"ωB97M-V": 46.7, "PBE0-D3(BJ)": 38.6, "r²SCAN-D4": 40.1, "LC-ωPBE-D3(BJ)": 46.0, "ωB97M-V in C-PCM": 55.9}, "range_over_the_methods_kJ_per_mol": 17.3, "that_range_as_percent_of_ωB97M-V's_barrier": 37, "by_ωB97M-V_it_runs": "from the reactants' complex to the products' complex", "its_parts_by_ωB97M-V_kJ_per_mol": {"energy_in_a_vacuum": 48.5, "the_continuum": -1.2, "zero_point_energy": 1.5, "thermal_enthalpy": 0.6, "minus_T_times_entropy": -2.7}, "the_same_rise_by_the_structures'_B3LYP-D4_kJ_per_mol": 39.4}, "rates": [{"celsius": 25, "barrier_by_ωB97M-V_kJ_per_mol": 46.7, "log10_of_the_rate_per_second_with_1_mol_per_L_of_etchant": {"ωB97M-V": 4.6, "PBE0-D3(BJ)": 6.0, "r²SCAN-D4": 5.8, "LC-ωPBE-D3(BJ)": 4.7, "ωB97M-V in C-PCM": 3.0}}, {"celsius": 80, "barrier_by_ωB97M-V_kJ_per_mol": 46.6, "log10_of_the_rate_per_second_with_1_mol_per_L_of_etchant": {"ωB97M-V": 6.0, "PBE0-D3(BJ)": 7.1, "r²SCAN-D4": 6.9, "LC-ωPBE-D3(BJ)": 6.1, "ωB97M-V in C-PCM": 4.6}}], "net_reaction": {"about": "That bond's reaction with the neutral reagent, between separate molecules in the continuum with no explicit water, each at 1 mol/L but for water, which is pure. Against eight measured equilibria, ωB97M-V's net reactions are 28 kJ/mol (109%) too favourable for the four in which HF replaces a borate's OH, and 6 (47%) off on average for the rest.", "smiles": "O + [OH][Zr]([OH])([OH])[O][Zr]([OH])([OH])[OH] >> [OH][Zr]([OH])([OH])[OH] + [OH][Zr]([OH])([OH])[OH]", "free_energy_at_25_C_kJ_per_mol": {"ωB97M-V": 3.5, "PBE0-D3(BJ)": 7.0, "r²SCAN-D4": 6.9, "LC-ωPBE-D3(BJ)": 4.0, "CCSD(T)": 14.0, "ωB97M-V in C-PCM": -0.5}, "energy_without_thermal_terms_by_ωB97M-V_kJ_per_mol": 39.0}, "starts_in_the_search": 10022, "doubts": ["Some of these results are doubtful; see the notes after them."], "series": ["M(OH)₃–OM(OH)₃, in which what changes is the element M", "Zr(OH)₃–OZr(OH)₃ with each etchant"], "structures_ang": {"the separate cluster": ["O -2.193 0.197 0.410", "Zr -0.830 1.626 0.613", "O -0.705 2.315 2.484", "O -1.152 3.175 -0.607", "O 0.803 0.642 0.095", "Zr 1.154 -1.198 -0.498", "O -0.678 -2.026 -0.481", "O 2.355 -2.143 0.782", "O 2.017 -1.304 -2.283", "H -1.859 -0.671 0.086", "H -0.730 1.782 3.292", "H -1.416 3.128 -1.537", "H -1.011 -2.685 -1.108", "H 2.250 -2.194 1.743", "H 1.997 -0.644 -2.992"], "the reactants' complex": ["O 2.215 0.621 1.624", "Zr 0.376 1.605 1.371", "O 1.159 3.473 1.477", "O -1.477 2.194 0.560", "O -0.291 -0.395 0.801", "Zr -1.298 -1.416 -0.879", "O -2.581 -2.358 0.389", "O 0.307 -2.700 -0.752", "O -2.175 -2.221 -2.544", "O -0.417 0.019 -2.137", "N 2.654 -1.301 -0.265", "O 1.013 1.713 -0.868", "O -2.786 0.346 -0.633", "O -0.246 1.472 3.287", "H 3.008 1.131 1.839", "H 3.412 -1.931 0.012", "H -1.586 3.068 0.158", "H -3.448 -2.119 0.740", "H 0.404 -3.433 -1.377", "H -2.862 -2.898 -2.482", "H -3.563 0.141 -0.091", "H -0.949 0.498 -2.787", "H -2.314 1.133 -0.168", "H 2.922 -0.835 -1.137", "H -0.005 -1.042 1.463", "H 0.479 1.040 -1.428", "H 1.950 1.548 -1.051", "H 1.602 3.989 0.790", "H 1.774 -1.858 -0.435", "H 0.222 1.081 4.037", "H 2.500 -0.566 0.488"], "saddle 1": ["O 3.099 -1.858 1.586", "Zr 1.247 -1.811 0.741", "O 1.596 -2.951 -0.900", "O 0.475 -3.298 1.880", "O -0.615 -1.042 0.199", "Zr -1.169 2.072 -0.103", "O -0.872 1.586 1.935", "O -1.703 3.996 -0.041", "O -0.838 1.684 -2.130", "O 0.937 2.188 -0.052", "N -1.234 -0.994 -2.421", "O 1.951 -0.090 -0.636", "O -2.914 1.078 -0.179", "O 0.962 -0.165 2.308", "H 3.510 -1.268 2.231", "H 0.236 0.550 2.189", "H -0.445 -3.596 1.855", "H -1.665 1.365 2.444", "H -2.609 4.315 -0.163", "H 0.014 1.943 -2.511", "H -3.224 0.166 -0.119", "H 2.908 0.002 -0.755", "H -1.310 -0.855 0.844", "H -1.067 -1.186 -1.392", "H -0.553 -1.498 -2.996", "H 1.585 0.842 -0.419", "H 1.307 2.409 0.815", "H 1.951 -2.617 -1.735", "H -1.104 0.051 -2.513", "H 1.724 0.252 2.734", "H -2.180 -1.268 -2.697"], "the products' complex": ["O 0.406 -0.286 1.617", "Zr -1.574 -0.742 1.990", "O -1.538 -0.134 3.926", "O -3.600 -0.665 1.752", "O -1.324 -2.721 2.348", "Zr 1.407 1.435 -1.805", "O -0.275 0.154 -1.921", "O 2.575 -0.261 -1.871", "O 0.872 2.227 -3.591", "O 2.960 2.647 -1.511", "N 1.580 -2.093 -0.053", "O -1.565 -1.309 -0.262", "O 0.496 2.046 -0.033", "O -1.762 1.396 1.091", "H 0.636 0.516 1.106", "H -0.945 1.723 0.596", "H -4.140 -0.087 1.198", "H -0.431 -0.269 -2.779", "H 3.536 -0.151 -1.841", "H 1.433 2.897 -4.006", "H 0.913 2.779 0.442", "H -2.440 -1.450 -0.652", "H -1.312 -3.409 1.668", "H 1.121 -1.460 0.665", "H 2.292 -2.682 0.387", "H -1.048 -0.714 -0.920", "H 3.699 3.213 -1.271", "H -2.329 -0.010 4.468", "H 2.018 -1.478 -0.788", "H -2.531 1.583 0.532", "H 0.868 -2.692 -0.482"]}, "notes_on_the_results": {"doubts": ["The highest point of the climb is the products' complex, and no saddle, so the barrier is only a rough one."]}, "run_times": ["search by a learned potential (OrbMol-v2) plus a model of solvation (31 atoms): 755 s on 32 vCPUs (AMD EPYC).", "convergence of saddles, with the descents to their ends, by B3LYP-D4 in C-PCM water, in PySCF, 2 runs (31 atoms): 966 to 1,263 s each on 16 vCPUs (AMD EPYC).", "relaxation of the lowest candidates by B3LYP-D4 in C-PCM water, in PySCF, 4 runs (31 atoms): 457 to 1,264 s each on 16 vCPUs (AMD EPYC).", "search by a learned potential (OrbMol-v2) plus a model of solvation, 5 runs (15 to 31 atoms): 187 to 1,152 s each on 16 vCPUs (AMD EPYC, Intel Xeon).", "vibrations by B3LYP-D4 in C-PCM water, in PySCF, 3 runs (31 atoms): 1,004 to 1,921 s each on 32 vCPUs (AMD EPYC).", "def2-TZVPD single points in PySCF, in four functionals in SMD water, and in ωB97M-V also in C-PCM and a vacuum, 5 runs (31 atoms): 856 to 1,542 s each on 8 vCPUs (AMD EPYC, Intel Xeon).", "relaxation of the lowest candidates by B3LYP-D4 in C-PCM water, in PySCF (15 atoms): 233 s on 8 vCPUs (AMD EPYC).", "vibrations by B3LYP-D4 in C-PCM water, in PySCF (15 atoms): 340 s on 16 vCPUs (AMD EPYC).", "relaxation of the lowest candidates by B3LYP-D4 in C-PCM water, in PySCF, 7 runs (3 to 16 atoms): 17 to 155 s each on 4 vCPUs (AMD EPYC).", "vibrations by B3LYP-D4 in C-PCM water, in PySCF, 4 runs (3 to 16 atoms): 7 to 268 s each on 4 vCPUs (AMD EPYC).", "def2-TZVPD single points in PySCF, in four functionals in SMD water, and in ωB97M-V also in C-PCM and a vacuum, 5 runs (3 to 16 atoms): 18 to 511 s each on 4 vCPUs (AMD EPYC).", "search by a learned potential (OrbMol-v2) plus a model of solvation, 2 runs (3 to 9 atoms): 10 to 228 s each on 4 vCPUs (AMD EPYC)."]}